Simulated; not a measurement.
{"formula": "BaFe2Se3", "space_group": "Pmc2_1", "property": "sound speeds, the Debye temperature, and rough estimates of the thermal conductivity", "method": {"name": "Christoffel's equation for sound, starting from the crystal as relaxed in BLYP", "program": "dft", "run_in": "BLYP", "by_quantity": ["Debye temperature, longitudinal speed of sound, transverse speed of sound: BLYP, from the elastic constants"], "in_general": "The elastic constants, from strained cells in the ground state's own method, give the speeds and the Debye temperature. Cahill's model gives the conductivity of a glass, and Slack's formula a rough one for the crystal, with no scattering calculated and the anharmonicity guessed from Poisson's ratio. In our test on 51 measured crystals, with r²SCAN's elastic constants, Slack's was typically off by a factor of 2.6, either way. The ground state's own program gives the stresses. Our own scripts fit the elastic constants to them, and apply the published formulas."}, "caution": "Some of these results are doubtful; see the notes after them.", "values": {"longitudinal_sound_speed_of_a_polycrystal_in_km/s": 2.74, "shear_sound_speed_of_a_polycrystal_in_km/s": 1.41, "Debye_mean_of_the_sound_speeds_in_km/s": 1.51, "highest_sound_speed_in_any_direction_in_km/s": 3.57, "lowest_sound_speed_in_any_direction_in_km/s": 0.82, "acoustic_impedance_of_a_polycrystal_in_MRayl": 13.2, "Debye_temperature_from_the_elastic_constants_in_K": 148, "least_lattice_thermal_conductivity_at_300_K_by_Cahill's_model_in_W/(m_K)": 0.33, "lattice_thermal_conductivity_at_300_K_by_Slack's_formula_in_W/(m_K)": 0.3}, "structure": {"cell": {"a": 5.406, "b": 9.408, "c": 13.141}, "sites": [["Ba", "2a", 0, 0.23, 0], ["Ba", "2b", 0.5, 0.25, 0.3413], ["Fe", "4c", 0.2633, 0.1166, 0.667], ["Fe", "4c", 0.2629, 0.4041, 0.7052], ["Se", "2a", 0, 0.0657, 0.245], ["Se", "2a", 0, 0.2886, 0.5788], ["Se", "2a", 0, 0.4859, 0.3348], ["Se", "2b", 0.5, 0.0072, 0.5279], ["Se", "2b", 0.5, 0.2276, 0.8136], ["Se", "2b", 0.5, 0.4135, 0.1116]], "relaxed_in": "BLYP", "starting_structure": "a measured one from the Crystallography Open Database"}, "notes_on_the_results": {"notes": ["Sound, from the elastic constants by the DFT code's BLYP: in a polycrystal 2.74 km/s lengthwise and 1.41 in shear, from a bulk modulus of 23.4 GPa, a shear modulus of 9.6 GPa and a density of 4.83 g/cm³. Its acoustic impedance is 13.2 MRayl.", "The three waves' speeds in km/s are 3.57, 1.90 and 0.82 along a; 3.07, 1.90 and 1.55 along b; 2.14, 1.55 and 0.82 along c. Over all directions they range from 0.82 to 3.57.", "Debye temperature: 148 K, from a mean speed of 1.51 km/s, which is over the single crystal's directions and weights the slowest waves most.", "Cahill's model gives 0.33 W/(m K) at 300 K for the conductivity that its lattice would have as a glass, which is roughly the least that it could have.", "Slack's formula gives 0.27 W/(m K) at 300 K, for 24 atoms in the primitive cell and a Grüneisen parameter of 1.90, which is only guessed from Poisson's ratio, 0.32. No scattering of phonons was calculated. That is under the value for a glass, so one of the two estimates has failed here."]}, "run_times": {"this_calculation": ["BLYP relaxation in a fixed cell for the elastic constants, 7 runs (48 atoms, 48 k-points, spin-polarised): from 3.1 min (4 steps) to 12 min (6 steps) on 16 vCPUs, summing to 39 min.", "BLYP single point for the elastic constants (48 atoms, 48 k-points, spin-polarised): 62 s on 16 vCPUs (AMD EPYC).", "Together these used 11 vCPU-hours."]}}